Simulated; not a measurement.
{"formula": "TbFe2Ge2", "space_group": "I4/mmm", "property": "plasma frequency and Fermi velocity", "method": {"name": "r²SCAN", "program": "Our DFT code and BoltzTraP2 26.3.1", "known_error": "In our tests on 28 metals, its plasma frequencies missed the measured ones by 13% in the median and were mostly too high, most of all in the magnets Fe and FeSn, at 1.7 and 2.6 times the measured."}, "notes": ["BoltzTraP2 interpolated the bands from 210 irreducible k-points. The sums over the Fermi surface are at 300 K, without spin–orbit coupling. The plasma frequency is Drude's, unscreened. All electrons are taken to have one mean free path λ, which isn't calculated. Correlations that make electrons heavier are left out.", "These are the figures of the magnetic order that is given, and can change much with that order.", "The remaining notes are on the crystal's structure and ground state.", "Tb is calculated as trivalent, with its 4f electrons held in the core, so their moment and levels are left out. Its PAW file is pslibrary's, regenerated with an added f projector that was set by agreement with VASP.", "r²SCAN can give a metal moments that are too large, or that the real one lacks, and can choose the wrong order."], "values": {"plasma_frequency_eV": 3.89, "rms_fermi_velocity_1e5_m_per_s": 5.61, "resistivity_times_mean_free_path_1e-16_ohm_m2": 20.1, "lowest_plasma_frequency_eV": 3.7, "highest_plasma_frequency_eV": 4.25, "resistivity_times_mean_free_path_along_best_axis_1e-16_ohm_m2": 19.4, "resistivity_times_mean_free_path_along_worst_axis_1e-16_ohm_m2": 20.4, "spin_polarisation_of_current_percent": 64}, "structure": {"cell": {"a": 3.923, "c": 10.87}, "sites": [["Tb", "2a", 0, 0, 0], ["Fe", "4d", 0, 0.5, 0.25], ["Ge", "4e", 0, 0, 0.3855]], "relaxed_in": "r²SCAN", "starting_structure": "a calculated one from the Materials Project"}, "ground_state": {"method": "r²SCAN", "program": "our DFT code", "energy_above_hull_meV_per_atom": 0, "magnetic_order_without_4f_moments": "ferromagnetic"}, "notes_on_the_results": {"notes": ["The plasma frequency is 3.70 eV in the ab plane and 4.25 along c, with a root mean square of 3.89.", "The resistivity times λ is 20.4 × 10⁻¹⁶ Ω m² in the ab plane and 19.4 along c, with a harmonic mean of 20.1.", "The mean plasma frequency is 3.52 eV for the majority spin and 1.66 eV for the minority spin, which add in squares. In these sums the two spins have 0.15 and 0.16 states per eV and atom, with root-mean-square velocities of 7.35 and 3.30 × 10⁵ m/s. With one relaxation time, the current's spin polarisation is 64%, in favour of the majority spin."]}, "run_times": {"this_property": ["Our DFT code, r²SCAN single point with band energies (5 atoms, 1,568 k-points, bands at 89 k-points, spin-polarised): 21 s on 4 vCPUs (AMD EPYC).", "Our DFT code, r²SCAN single point with band energies, 2 runs (5 atoms, 1,568 k-points, spin-polarised): 10 s (bands at 210 k-points) and 14 s (bands at 320 k-points) on 16 vCPUs (AMD EPYC).", "BoltzTraP2, band interpolation and Boltzmann transport, 2 runs (5 atoms, 8 bands): 12 s (89 irreducible k-points) and 17 s (210 irreducible k-points) on 4 vCPUs (AMD EPYC).", "Together these used 9.7 vCPU-minutes."]}}